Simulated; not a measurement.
{"formula": "Ag2CdSnS4", "space_group": "I-42m", "property": "point defect", "of": {"defect": "Al on Sn's site"}, "method": {"name": "HSE06 supercell at one k-point, with the atoms held where r²SCAN+rVV10 left them after a search in PBEsol, and corrected for its size", "program": "VASP 6.6.1, with our DFT code for the band gap and the permittivities, and pydefect 0.10.1 for the correction", "known_error": "Only two deep acceptors' levels were checked, which were 0.06 and 0.13 eV deeper than measured."}, "notes": ["Charges from +1 to −1 were calculated, in a supercell of 48 atoms whose images lie 10.8 Å apart. There, at one mean-value k-point, away from Γ, VASP relaxed seven defect structures with PBEsol, and then, with r²SCAN+rVV10, the best at each charge that the defect held. A relaxation stops, often at its first step in the second functional, once it is predicted to gain under 4 meV more in the first or 8 meV in the second, and that gain is counted. One that runs out of steps may have up to 50 meV left. The size correction (after Kumagai and Oba) uses a static permittivity of 9.0 to 10.2 by axis.", "Only the nearest neighbours are listed, so longer bonds may be left out.", "The remaining notes are on the crystal's structure and ground state.", "r²SCAN+rVV10 puts Cu's and Ag's filled d levels too high, so such a compound's gap is typically 0.6 to 1.1 eV too narrow, and can close."], "caution": "Some of these results are doubtful; see the notes after them.", "values": {"host_band_gap_eV": 1.31, "stable_charges": [0, -1], "transition_levels": [{"charges": "0/-1", "above_valence_band_eV": null, "below_conduction_band_eV": null}]}, "structure": {"cell": {"a": 5.705, "c": 11.887}, "sites": [["Ag", "4d", 0, 0.5, 0.25], ["Cd", "2a", 0, 0, 0], ["Sn", "2b", 0, 0, 0.5], ["S", "8i", 0.24, 0.24, 0.3784]], "relaxed_in": "r²SCAN+rVV10", "starting_structure": "a calculated one from the Alexandria database"}, "ground_state": {"method": "r²SCAN+rVV10", "program": "our DFT code", "energy_above_hull_meV_per_atom": 13, "magnetic_order": "none"}, "notes_on_the_results": {"notes": ["VASP then ran HSE06 on two of the defect's structures and on the perfect cell, with the atoms held. Those are the states that were stable in r²SCAN or might become so, and the hybrid hasn't tested any other charge. The valence-band top is the perfect cell's highest level, moved by r²SCAN's step from its k-point to the true top, and the gap of 1.3 eV is HSE06's by our DFT code. These values leave out spin–orbit coupling, which narrows the ground state's gap by 0.03 eV.", "A carrier is widely spread in the hybrid. In so small a cell its exchange with itself and the size correction then make its level too deep, so that isn't settled. In our tests such acceptors came out 0.15 to 0.35 eV deeper than measured.", "As the Fermi level rises through the gap, the defect's charge goes from 0 to −1. (0/−1) isn't settled, and came out 0.20 eV above the valence-band top and 1.11 eV below the conduction-band bottom. No positive state was found to be stable in the gap.", "Counting from the valence-band top, the study from r²SCAN+rVV10's energies, in the same gap, has (0/−1) shallow, about 0.093 eV from the valence-band top by a hydrogen-like model.", "At a charge of −1, it has 4 S at 2.26 Å, where Sn had 4 S at 2.42 Å. At a charge of 0, with one unpaired electron, it has 4 S at 2.27 Å, where Sn had 4 S at 2.42 Å.", "At a charge of 0 a carrier has a wide orbital, which in so small a cell gains up to 0.11 eV too much by exchange with itself, so it may be bound that much less.", "The remaining notes are on the crystal's structure and ground state.", "Another structure of this formula, one from OQMD in space group Pc, lies 7 meV per atom below the crystal."]}, "run_times": {"this_property": ["Our DFT code, r²SCAN single point, 2 runs (8 atoms): 8 s (75 k-points) and 12 s (200 k-points) on 4 vCPUs (AMD EPYC).", "Our DFT code, r²SCAN single point with band energies, 3 runs (8 atoms): from 11 s (5×5×5 k-mesh, bands at 4 k-points) to 25 s (147 k-points, bands at 70 k-points) on 4 vCPUs (AMD EPYC), summing to 48 s.", "Our DFT code, HSE06 single point with band energies (8 atoms, 75 k-points, bands at 1 k-point): 40 s on 16 vCPUs (AMD EPYC).", "Our DFT code, r²SCAN DFPT Γ-point phonons, permittivity and Born charges with their ground state (8 atoms, 200 k-points, 600-point k-mesh for the density and further k-points of its own for the field's response): 59 s on 16 vCPUs (AMD EPYC).", "pydefect, finite-size charge corrections, 7 runs: 2 to 4 s each on 4 vCPUs (AMD EPYC), summing to 26 s.", "Its runs, timed or not, include those on the perfect crystal, and the semilocal search for the defect's structures."]}}